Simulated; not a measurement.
{"step": "HF* → F* + H*", "face": "RuAl(110)", "about": "Part of a network of reactions for the thermal atomic layer deposition of RuAl on itself. The slab was cut from the crystal at rev-vdW-DF2's lattice (a = 2.993 Å), and is 6.3 Å thick, with its lowest 50% of atoms held and Al and Ru outermost. In rev-vdW-DF2 its surface energy is 42% above that of the lowest face that was tried, (100), at chemical potentials midway between those of the film's equilibria with its two neighbouring solids. In rev-vdW-DF2's tests of this slab with Cl, CO and an adatom, a finer k-mesh than the energies' moved an energy of adsorption by up to 0.007 eV (0.4%), a wider cell (where the site was the same) by 0.01 eV (0.6%), and more held layers by 0.05 eV (2.7%), where the percentages are of those energies' mean size. The clean slab has no moment in rev-vdW-DF2, but r²SCAN+rVV10 has a magnetic state that is 1 meV an atom lower, which isn't used.", "method": "Plane-wave PAW DFT in our DFT code. rev-vdW-DF2 made the structures and vibrations, from starts that learned potentials proposed, and r²SCAN+rVV10, optB88-vdW and RPBE are single points on those structures. optB88-vdW is close kin to rev-vdW-DF2, so their agreement shows little, and RPBE has no dispersion, so it binds large fragments too weakly. A star marks what is adsorbed. Each fragment is alone in its cell on a clean face, where a film that grows is crowded and rough. Energies are electronic, with no zero-point energy unless they say so. The slab is Al32Ru32, with its lowest 32 atoms held, in a cell of 1.01 nm² by 22.5 Å, with a dipole correction. Its k-mesh is 2×2 shifted for structures and 3×3 for energies, which are extrapolated from a Gaussian smearing of 0.2 eV. Each energy had a search for lower electronic states. rev-vdW-DF2's also tested for a magnet, and the other methods have spin only where it found one. Wavenumbers are with the slab held still, so by the reduced mass the stretch of a bond to one of its atoms is too low, by up to about half where that atom is much the lighter. Reactants and products are each at their lowest found, and apart, from runs that aren't among those timed here. Free molecules and solids were relaxed in rev-vdW-DF2 too, in cells and meshes of their own, and each method has one cutoff for them and the slab. Atoms count as bonded within 1.22 times the sum of their covalent radii plus 0.1 Å, and hollows of different stacking aren't told apart.", "search": "The learned potential PET-MAD began 18 scans and 40 guesses with the bonds half made, and refined the lowest, which it also tried at 24 other places. Another learned potential climbed from 32 copies of the lowest tops. DFT tried 3 of the lowest paths, and a lower one may exist. Moves between sites and conformers are taken to be faster than the step. One calculator jumped between all these structures, which is the likely cause of any warning on its trajectory's energy.", "known_errors": ["Against 15 barriers of small molecules on Ru, Rh, Ir and NiAl, derived from measurements (three are those of functionals that match molecular beams, one of them RPBE), the mean absolute error was 0.41 eV (46% of the mean size) in rev-vdW-DF2, 0.50 (55%) in r²SCAN+rVV10, 0.35 (39%) in optB88-vdW and 0.16 (18%) in RPBE. On average rev-vdW-DF2 put the 7 from the gas 0.56 eV (77%) too low, the 5 splittings on the surface 0.29 eV (31%) too low and the 3 recombinations 0.28 eV (22%) too high. In rev-vdW-DF2, 29 differences between them of over 0.2 eV (0.87 on average) were 58% off, and 86% had the right sign. So rev-vdW-DF2 missed our pass mark (0.2 eV and 25%, with differences under 50% off and 85% right in sign). RPBE met it. Trends between faces are barely tested. No measured case had a halogen, a precursor or a large ligand, or was on Mo or a silicide.", "A random 162 steps were searched again on PET-MAD alone, about three times as hard and from another seed. In rev-vdW-DF2 its top was over 0.1 eV lower (about 14% of a typical barrier) in 24, and that much higher in 11. Only 10 of the lower ones were converged saddles that lead to the products, and those were at most 0.5 eV lower.", "As a test of the program alone, VASP made r²SCAN+rVV10 single points on the same structures for 1099 steps of smaller fragments without spin. Its barriers differed from our DFT code's by a mean 0.004 eV (0.6% of their mean size), and by at most 0.03."], "outcome": "The top is a saddle that was converged on DFT's forces, with a negative curvature along its mode. DFT relaxations from its two sides gave the structures before and after it. Those could stop at 0.05 eV/Å, so either may be a shelf and no true minimum.", "top_above_the_reactants_eV": {"rev-vdW-DF2": 0.19, "r²SCAN+rVV10": 0.23, "optB88-vdW": 0.2, "RPBE": 0.32, "range": "0.13 eV, 55% of their mean size (0.04 eV without RPBE)"}, "top_above_the_free_molecule_eV": {"rev-vdW-DF2": -0.08, "r²SCAN+rVV10": -0.11, "optB88-vdW": -0.08, "RPBE": 0.27, "range": "0.38 eV, 281% of their mean size (0.03 eV without RPBE)", "signs": "differ, but only by RPBE's"}, "reaction_energy_eV": {"rev-vdW-DF2": -1.26, "r²SCAN+rVV10": -1.37, "optB88-vdW": -1.3, "RPBE": -0.98, "range": "0.39 eV, 32% of their mean size (0.11 eV without RPBE)", "signs": "agree"}, "rates": {"about": "By transition-state theory, at kT/h over the highest in free energy of the top and the two sides, with no tunnelling, diffusion or count of equivalent paths. Where two fragments meet, a constant is per site, and is to be multiplied by both coverages. The adsorbate's atoms vibrate harmonically on a rigid slab, with imaginary modes and those under 50 cm⁻¹ raised to that, which understates the entropy of what is loosely bound.", "°C": [200, 300, 400], "forward": {"rev-vdW-DF2_zero_point_change_to_the_top_eV": -0.11, "rev-vdW-DF2_prefactor_over_the_top_at_300_°C_per_s": "4.9e+11", "log10_rate_constant_per_s": {"rev-vdW-DF2": [10.9, 11.0, 11.1], "r²SCAN+rVV10": [10.4, 10.6, 10.8], "optB88-vdW": [10.7, 10.9, 11.0], "RPBE": [9.4, 9.8, 10.1], "range": [1.5, 1.2, 1.0], "range_without_RPBE": [0.5, 0.4, 0.3]}}, "backward": {"rev-vdW-DF2_zero_point_change_to_the_top_eV": -0.04, "rev-vdW-DF2_prefactor_over_the_top_at_300_°C_per_s": "8.6e+12", "log10_rate_constant_per_s": {"rev-vdW-DF2": [-2.1, 0.6, 2.4], "r²SCAN+rVV10": [-3.6, -0.7, 1.4], "optB88-vdW": [-2.7, 0.1, 2.0], "RPBE": [-0.5, 1.9, 3.6], "range": [3.1, 2.6, 2.2], "range_without_RPBE": [1.5, 1.3, 1.0]}}, "from_the_gas": {"about": "Of an ideal gas that is trapped at every collision, and then either leaves or takes this step, on 15 sites a nm².", "collisions_per_site_and_s_at_10_Pa": [18000.0, 16000.0, 15000.0], "log10_chance_per_collision": {"rev-vdW-DF2": [-0.6, -0.8, -0.9], "r²SCAN+rVV10": [-0.3, -0.5, -0.7], "optB88-vdW": [-0.6, -0.8, -0.9], "RPBE": [-4.1, -3.7, -3.4], "range": [3.8, 3.2, 2.7], "range_without_RPBE": [0.3, 0.3, 0.2]}}}, "in_rev-vdW-DF2": {"apart": {"HF*": "no bond to the slab", "F*": "F to 2 Al", "H*": "H to 2 Ru"}, "along_the_path": {"before": {"eV_against_the_top_on_the_structures_mesh": -0.19, "parting_F1–H2_Å": 0.96, "bonded": "no bond to the slab"}, "top": {"eV_against_the_top_on_the_structures_mesh": 0.0, "parting_F1–H2_Å": 1.11, "bonded": "F to 1 Al"}, "after": {"eV_against_the_top_on_the_structures_mesh": -1.47, "parting_F1–H2_Å": 2.81, "bonded": "F to 1 Al; H to 1 Al and 2 Ru"}}, "at_the_top": {"bonds_to_the_slab_Å": {"F1–Al(s)": [2.08]}, "own_bonds_Å": {"F1–H2": 1.11}, "bader_charge_e": -0.38, "bader_charges_e": {"F1": -0.77, "H2": 0.39}, "work_function_eV": {"clean": 4.91, "with_it": 5.07}, "largest_move_of_a_slab_atom_Å": 0.11, "wavenumbers_cm-1": "411i 103 132 444 494 1370", "structure_Å": "F1 0.00 0.00 2.05; H2 0.77 -0.54 1.47; Al(s) -0.56 0.40 0.09"}}, "notes": ["No barrier was sought between the gas and its adsorbed state."], "run_times": ["a search for a fragment's poses with the learned potential PET-MAD (66 atoms): 76 s on 16 vCPUs (Intel Xeon).", "a search for a step's saddles with the learned potential PET-MAD (66 atoms): 1,324 s on 16 vCPUs (Intel Xeon).", "rev-vdW-DF2 search for a saddle and its ends in our DFT code, with the learned potential PET-MAD choosing the steps, 2 runs (66 atoms): 633 to 1,110 s each on 16 vCPUs (Intel Xeon).", "rev-vdW-DF2 relaxation of a slab in our DFT code (64 atoms): 22 s on 16 vCPUs (AMD EPYC).", "rev-vdW-DF2 single point on a slab in our DFT code, with a search for lower electronic states, 3 runs (64 to 66 atoms): 40 to 566 s each on 16 vCPUs (AMD EPYC, Intel Xeon).", "r²SCAN+rVV10 single point on a slab in our DFT code, with a search for lower electronic states, 2 runs (64 to 66 atoms): 60 to 87 s each on 16 vCPUs (AMD EPYC).", "optB88-vdW single point on a slab in our DFT code, with a search for lower electronic states, 2 runs (64 to 66 atoms): 32 to 61 s each on 16 vCPUs (AMD EPYC, Intel Xeon).", "RPBE single point on a slab in our DFT code, with a search for lower electronic states, 2 runs (64 to 66 atoms): 22 to 27 s each on 16 vCPUs (AMD EPYC, Intel Xeon).", "searches for saddles and their ends with a learned potential, and not DFT (66 atoms): 33 s on one shared H100.", "rev-vdW-DF2 force constants of an adsorbate by finite differences in our DFT code (66 atoms): 85 s on 16 vCPUs (AMD EPYC)."]}